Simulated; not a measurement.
{"formula": "HgRhTeO6", "space_group": "C2/c", "property": "magnetic ordering temperature, exchange couplings and magnons", "method": {"name": "r²SCAN fit to collinear orders' energies, with a classical Monte Carlo", "program": "The DFT code and UppASD 6.0.2", "known_error": "On insulators in our tests, it came within a quarter of the measured ordering temperature for 8 of 17, and was mostly too high."}, "notes": ["These values belong to the calculated collinear order, which may well not be the real one, and another order would have others.", "The couplings are from the energies of collinear orders, with the relaxed crystal held. 15 runs were made, in cells of up to 36 atoms. The k-meshes have 48 to 108 points.", "The Curie–Weiss temperature is much rougher than an ordering temperature, and can have the wrong sign where couplings compete.", "A coupling's neighbours are the number of such pairs that an atom of its first site has, on average.", "With the same couplings, quantum spins S would have mean-field and Curie–Weiss temperatures (S + 1)/S times as large as these classical ones.", "The values leave out spin–orbit coupling.", "The remaining notes are on the crystal's structure and ground state.", "The magnetic orders were compared without spin–orbit coupling, which is strong on Rh, and can change which is lowest.", "r²SCAN can choose the wrong magnetic order, or give one to a crystal that really has none."], "caution": "The crystal's structure or ground state is in some doubt; see the notes after the results.", "values": {"curie_temperature_K": 41, "mean_field_temperature_K": 63, "curie_weiss_temperature_K": 63, "model_keeps_the_order": true, "magnon_bandwidth_meV": 62, "spin_wave_stiffness_meV_Å2": 83, "exchange_stiffness_pJ_per_m": 0.29, "mean_spins_with_what_they_induce_μB": {"Rh": 1.0}, "chief_couplings": [{"pair": "Rh–Rh", "distance_Å": 5.19, "neighbours": 4, "J_meV": 3.43}, {"pair": "Rh–Rh", "distance_Å": 5.24, "neighbours": 2, "J_meV": 0.32}, {"pair": "Rh–Rh", "distance_Å": 5.7, "neighbours": 2, "J_meV": 0.44}, {"pair": "Rh–Rh", "distance_Å": 5.8, "neighbours": 2, "J_meV": 1.22}, {"pair": "Rh–Rh", "distance_Å": 5.8, "neighbours": 2, "J_meV": -0.28}, {"pair": "Rh–Rh", "distance_Å": 7.74, "neighbours": 2, "J_meV": -0.35}]}, "structure": {"cell": {"a": 5.242, "b": 8.961, "c": 9.835, "beta": 90.13}, "sites": [["Hg", "4a", 0, 0, 0], ["Rh", "4e", 0, 0.3394, 0.25], ["Te", "4e", 0, 0.6769, 0.25], ["O", "8f", 0.1326, 0.4864, 0.6431], ["O", "8f", 0.1784, 0.1771, 0.6393], ["O", "8f", 0.1879, 0.1973, 0.1401]], "relaxed_in": "r²SCAN", "starting_structure": "a calculated one from the Alexandria database"}, "ground_state": {"method": "r²SCAN", "program": "dft", "energy_above_hull_meV_per_atom": 30, "magnetic_order": "ferromagnetic"}, "notes_on_the_results": {"notes": ["They are fitted to E = −Σ J e·e over pairs of unit vectors, so a positive J favours parallel spins. There are 6 couplings, out to 7.7 Å, which take in those of longer bonds. The fit has no separate term for one bond within that reach, at 7.75 Å, so its coupling is either missing or taken in by others. The fit misses the energies by 0.11 meV per spin, where those energies span 16 meV per spin.", "All of one atom's couplings add up to: Rh +16.4 meV.", "In the model this order is stable against every small turn, so no spiral, canting or other order lies lower.", "The magnons are from linear spin-wave theory without anisotropy. Their stiffness is the geometric mean of three principal values that run from 14 to 280 meV Å².", "The remaining notes are on the crystal's structure and ground state.", "The crystal's relaxation began in space group P-31c with 18 atoms in the primitive cell, and didn't keep that symmetry.", "Without a U, the gap in r²SCAN of a compound with moments on an open d shell can be several times too narrow."]}, "run_times": {"this_property": ["r²SCAN single point, 15 runs (spin-polarised): from 15 s (18 atoms, 108 k-points) to 54 s (36 atoms, 48 k-points) on 16 vCPUs (Intel Xeon), summing to 7.0 min.", "UppASD, classical Heisenberg Monte Carlo temperature scan with the model's ground state and spin waves (2 spins and 14 couplings per cell, supercells of some thousands of spins): 17 s on 16 vCPUs (AMD EPYC).", "Together these used 1.9 vCPU-hours."]}}